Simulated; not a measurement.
{"material": "CoAl(110) on WC-ended W₂C(110) (ζ-Fe₂N structure)", "family": "metal films on conducting carbides and nitrides", "design": {"metal": "CoAl(110)", "substrate": "W2C(110):WC"}, "interface": "CoAl(110) on WC-ended W₂C(110) (ζ-Fe₂N structure)", "metal_structure": "caesium chloride", "model": "A clean film on a clean face, at 0 K. It is strained to a common cell with at least six of its atoms to a layer, and never to a smaller one or a multiple of that, even where the two lattices match, so it usually meets the face at many different sites. The work of adhesion is the work to part them, or twice the metal's surface energy if that is less. The contact angle follows from it by the Young–Dupré equation.", "method": "r²SCAN+rVV10 with PAW at 450 eV, in the DFT code. The learned potential PET-MAD searched for the face's reconstruction and the film's placing, and DFT relaxed the lowest that it found, with the ceramic's lower half held and the film's outer layers rigid. There is no dipole correction. Each material's crystal and surface energy, and an insulator's band edges, were calculated once beforehand, and aren't among this design's timed runs.", "check_against_measurements": {"summary": "The work of adhesion was compared with published wetting, mostly read at second hand (Samsonov 1980, Xiao 1996, Nicholas 1998, Frage 2002, and others). Nearly all is of liquid drops, whose works were divided by 0.78, the median ratio of the liquids' measured tensions to the calculated surface energies. Only six pairs on these crystals were scored, too few for a verdict. Changes between Ag, Cu, Co and Ni on TiN were 0.89 J/m² off, against 1.68 for predicting none. The one change of substrate was 2.7 J/m² off, against a single doubtful angle for Co on ZrN, so the least change is supported only for a change of metal. On TiN and TiC, Ag, Cu, Co and Sn came out 0.5 to 1.2 J/m² too high. Pairs that reacted in the laboratory or were disputed were left out, though some are allowed here, such as Co on TiC. The angle was not scored, and the height is unchecked. Those six are all on the rock salt structure. Two that were found later, Cu on Mo₂C and Ag on Ti₂SnC, were missed by 0.1 and 0.2 J/m². The second was calculated to wet fully, so its value is just twice silver's surface energy. The other structures are unchecked, as are films of Sb, Bi and compounds.", "properties": {"work of adhesion": {"bar": "missed, with an error in a change of 1.30 J/m² where at most 0.45 was allowed, on 4 independent changes where 8 were needed", "least_change_taken_as_resolved": "1.5 J/m²"}}}, "warnings": ["This face's ending names its highest atoms, or an ionic crystal's highest cation, which needn't make up its whole outer plane.", "The film is perfectly ordered, and none of its elements is let gather at a face. Its contact angle is only formal."], "caution": "Some of these results are doubtful; see the notes after them.", "work_of_adhesion_J_per_m2": 3.83, "work_to_part_J_per_m2": 3.83, "work_to_part_before_sides_relax_J_per_m2": 4.95, "work_to_part_by_PET_MAD_J_per_m2": 3.29, "given_back_as_sides_relax_J_per_m2": {"film": 0.56, "ceramic": 0.55}, "contact_angle_degrees": 64, "metal_surface_energy_J_per_m2": 2.67, "ceramic_surface_energy_mean_of_both_faces_J_per_m2": 3.34, "first_layer_above_highest_ceramic_atom_angstrom": 1.52, "first_layer_to_nearest_ceramic_atom": {"Al–W": {"least_angstrom": 2.46, "mean_angstrom": 2.71, "film_atoms": 11, "film_atoms_near_the_least": 8, "near_means_within_angstrom": 0.35}, "Al–C": {"least_angstrom": 2.0, "mean_angstrom": 2.52, "film_atoms": 11, "film_atoms_near_the_least": 4, "near_means_within_angstrom": 0.35}, "Co–W": {"least_angstrom": 2.41, "mean_angstrom": 2.57, "film_atoms": 11, "film_atoms_near_the_least": 10, "near_means_within_angstrom": 0.35}, "Co–C": {"least_angstrom": 1.91, "mean_angstrom": 2.39, "film_atoms": 11, "film_atoms_near_the_least": 7, "near_means_within_angstrom": 0.35}}, "in_the_top_angstrom_of_a_cell_of_the_bare_face": "2 C and 2 W", "area_angstrom2": 119.7, "film_principal_strains": [0.0063, -0.0372], "angle_as_laid_between_film_shortest_in_plane_bond_and_face_shortest_repeat_degrees": 26.2, "k_mesh": [3, 2, 1], "crystals": ["W₂C is indexed in Pbcn, with a = 4.710 Å, b = 6.064 Å, c = 5.195 Å, as DFT relaxed it. It started from the Materials Project's entry mp-2034, which PET-MAD relaxed first.", "CoAl is indexed in Pm-3m, with a = 2.818 Å, as DFT relaxed it. It started from the Materials Project's entry mp-284, which PET-MAD relaxed first."], "structure_relaxed_by_PET_MAD": {"cell_angstrom": [[-7.679, 5.195, 0.0], [-7.679, -10.39, 0.0], [0.0, 0.0, 29.058]], "elements": ["W", "W", "W", "W", "W", "W", "C", "C", "C", "C", "C", "C", "C", "C", "C", "C", "C", "C", "W", "W", "W", "W", "W", "W", "W", "W", "W", "W", "W", "W", "W", "W", "W", "W", "W", "W", "W", "W", "W", "W", "W", "W", "C", "C", "C", "C", "C", "C", "C", "C", "C", "C", "C", "C", "W", "W", "W", "W", "W", "W", "W", "W", "W", "W", "W", "W", "W", "W", "W", "W", "W", "W", "W", "W", "W", "W", "W", "W", "C", "C", "C", "C", "C", "C", "C", "C", "C", "C", "C", "C", "W", "W", "W", "W", "W", "W", "W", "W", "W", "W", "W", "W", "W", "W", "W", "W", "W", "W", "Al", "Al", "Al", "Al", "Al", "Al", "Al", "Al", "Al", "Al", "Al", "Co", "Co", "Co", "Co", "Co", "Co", "Co", "Co", "Co", "Co", "Co", "Al", "Al", "Al", "Al", "Al", "Al", "Al", "Al", "Al", "Al", "Al", "Co", "Co", "Co", "Co", "Co", "Co", "Co", "Co", "Co", "Co", "Co", "Al", "Al", "Al", "Al", "Al", "Al", "Al", "Al", "Al", "Al", "Al", "Co", "Co", "Co", "Co", "Co", "Co", "Co", "Co", "Co", "Co", "Co", "Al", "Al", "Al", "Al", "Al", "Al", "Al", "Al", "Al", "Al", "Al", "Co", "Co", "Co", "Co", "Co", "Co", "Co", "Co", "Co", "Co", "Co"], "positions_angstrom": [[-12.321, -3.177, 5.8], [-4.642, 2.018, 5.8], [-4.642, -3.177, 5.8], [-8.481, -4.616, 5.801], [-8.481, -9.812, 5.801], [-8.481, 0.579, 5.801], [-14.22, -3.981, 5.5], [-6.541, 1.214, 5.5], [-6.541, -3.981, 5.5], [-10.38, -3.813, 5.501], [-2.702, 1.382, 5.501], [-10.38, 1.382, 5.501], [-11.707, -1.305, 6.342], [-11.707, -6.5, 6.342], [-4.028, -1.305, 6.342], [-7.867, -1.293, 6.342], [-7.867, -6.488, 6.342], [-7.867, 3.902, 6.342], [-5.946, -5.66, 6.638], [-13.625, -5.66, 6.638], [-5.946, -0.465, 6.638], [-9.785, -2.133, 6.638], [-9.785, -7.328, 6.638], [-2.106, -2.133, 6.638], [-10.972, -4.827, 7.41], [-3.294, 0.368, 7.41], [-10.972, 0.368, 7.41], [-7.132, -8.162, 7.411], [-7.132, 2.228, 7.411], [-7.132, -2.967, 7.411], [-12.086, -2.178, 8.35], [-12.086, -7.373, 8.35], [-4.407, -2.178, 8.35], [-8.247, -0.42, 8.35], [-8.247, -5.616, 8.35], [-0.568, -0.42, 8.35], [-13.316, -4.79, 9.237], [-5.637, 0.405, 9.237], [-5.637, -4.79, 9.237], [-9.476, -3.002, 9.237], [-9.476, -8.198, 9.237], [-9.476, 2.193, 9.237], [-11.383, -3.923, 9.292], [-3.704, 1.272, 9.292], [-3.704, -3.923, 9.292], [-7.544, -9.065, 9.292], [-7.544, 1.325, 9.292], [-7.544, -3.87, 9.292], [-8.715, -1.299, 10.202], [-8.715, -6.494, 10.202], [-1.036, -1.299, 10.202], [-4.876, -6.494, 10.202], [-12.554, -6.494, 10.202], [-4.876, -1.299, 10.202], [-10.644, -0.422, 10.249], [-10.644, -5.617, 10.249], [-2.965, -0.422, 10.249], [-6.804, -7.371, 10.249], [-6.804, 3.019, 10.249], [-6.804, -2.176, 10.249], [-7.989, -4.763, 11.19], [-7.965, -9.969, 11.178], [-7.95, 0.408, 11.148], [-11.828, -3.017, 11.17], [-4.151, 2.154, 11.147], [-4.151, -3.025, 11.161], [-9.206, -2.132, 12.103], [-9.183, -7.327, 12.098], [-9.199, 3.045, 12.062], [-5.379, -5.657, 12.107], [-13.048, -5.643, 12.075], [-5.361, -0.51, 12.14], [-10.394, -4.71, 12.991], [-2.666, 0.395, 12.954], [-10.367, 0.412, 12.915], [-6.548, -8.185, 12.984], [-6.484, 2.117, 12.959], [-6.532, -3.062, 13.014], [-8.472, -3.856, 13.056], [-8.44, -9.086, 13.017], [-8.433, 1.301, 12.934], [-12.315, -3.865, 13.019], [-4.592, 1.217, 13.027], [-4.61, -3.922, 13.004], [-11.868, -1.259, 15.886], [-12.031, -6.441, 15.44], [-4.065, -1.465, 15.8], [-8.116, -1.188, 15.966], [-8.22, -6.527, 15.888], [-8.002, 3.862, 15.95], [-7.742, -0.455, 13.898], [-7.753, -5.62, 13.958], [-7.623, 4.747, 13.896], [-11.508, -2.083, 13.906], [-11.468, -7.357, 13.75], [-3.72, -2.184, 13.843], [-12.848, -4.676, 14.84], [-4.909, 0.47, 14.987], [-4.985, -4.694, 14.902], [-8.952, -2.971, 14.911], [-8.963, -8.213, 14.849], [-8.818, 2.229, 14.721], [-6.149, -7.174, 15.502], [-6.111, 2.977, 15.494], [-6.158, -1.899, 15.359], [-9.998, -0.313, 15.429], [-10.133, -5.644, 15.452], [-2.212, -0.424, 15.458], [-7.233, -6.895, 17.755], [-3.045, 1.594, 17.213], [-1.602, -0.871, 17.792], [-5.124, -2.697, 17.635], [-8.56, -4.495, 17.394], [-12.075, -6.406, 17.484], [-6.539, -0.224, 17.464], [-10.055, -2.158, 17.504], [-13.485, -4.007, 17.48], [-7.953, 2.078, 17.481], [-3.745, -4.947, 17.591], [-6.152, -4.768, 17.513], [-9.56, -6.721, 17.552], [-8.291, -9.068, 17.491], [-4.073, -0.553, 17.488], [-7.583, -2.362, 17.495], [-10.997, -4.273, 17.496], [-5.46, 1.799, 17.55], [-8.941, -0.052, 17.597], [-12.458, -1.893, 17.65], [-6.869, 4.231, 17.591], [-2.966, -2.928, 16.421], [-5.471, -5.929, 19.584], [-8.949, -7.873, 19.568], [0.135, 0.21, 19.575], [-3.372, -1.725, 19.551], [-6.879, -3.589, 19.536], [-10.346, -5.479, 19.524], [-4.759, 0.653, 19.556], [-8.251, -1.225, 19.574], [-11.718, -3.112, 19.564], [-6.129, 3.023, 19.553], [-9.659, 1.186, 19.524], [-7.929, -5.696, 19.589], [-3.69, 2.766, 19.49], [-2.347, 0.42, 19.573], [-5.814, -1.458, 19.558], [-9.296, -3.347, 19.538], [-12.779, -5.234, 19.526], [-7.21, 0.905, 19.546], [-10.684, -0.96, 19.568], [-6.48, -8.089, 19.609], [-8.543, 3.256, 19.641], [-4.436, -3.825, 19.617], [-7.2, -6.892, 21.566], [-3.012, 1.609, 21.566], [-1.616, -0.752, 21.566], [-5.106, -2.642, 21.566], [-8.597, -4.531, 21.566], [-12.087, -6.42, 21.566], [-6.502, -0.28, 21.566], [-9.993, -2.169, 21.566], [-13.483, -4.058, 21.566], [-7.899, 2.081, 21.566], [-3.71, -5.003, 21.566], [-6.153, -4.767, 21.566], [-9.644, -6.656, 21.566], [-8.248, -9.017, 21.566], [-4.059, -0.516, 21.566], [-7.55, -2.405, 21.566], [-11.04, -4.294, 21.566], [-5.455, 1.845, 21.566], [-8.946, -0.044, 21.566], [-12.436, -1.933, 21.566], [-6.851, 4.207, 21.566], [-2.663, -2.878, 21.566], [-5.455, -5.948, 23.558], [-8.946, -7.837, 23.558], [0.129, 0.192, 23.558], [-3.361, -1.697, 23.558], [-6.851, -3.586, 23.558], [-10.342, -5.475, 23.558], [-4.757, 0.664, 23.558], [-8.248, -1.225, 23.558], [-11.738, -3.114, 23.558], [-6.153, 3.026, 23.558], [-9.644, 1.137, 23.558], [-7.899, -5.711, 23.558], [-3.71, 2.79, 23.558], [-2.314, 0.428, 23.558], [-5.804, -1.461, 23.558], [-9.295, -3.35, 23.558], [-12.785, -5.239, 23.558], [-7.2, 0.901, 23.558], [-10.691, -0.989, 23.558], [-6.502, -8.073, 23.558], [-8.597, 3.262, 23.558], [-4.408, -3.822, 23.558]]}, "structure_relaxed_by_DFT": {"cell_angstrom": [[-7.679, 5.195, 0.0], [-7.679, -10.39, 0.0], [0.0, 0.0, 29.058]], "elements": ["W", "W", "W", "W", "W", "W", "C", "C", "C", "C", "C", "C", "C", "C", "C", "C", "C", "C", "W", "W", "W", "W", "W", "W", "W", "W", "W", "W", "W", "W", "W", "W", "W", "W", "W", "W", "W", "W", "W", "W", "W", "W", "C", "C", "C", "C", "C", "C", "C", "C", "C", "C", "C", "C", "W", "W", "W", "W", "W", "W", "W", "W", "W", "W", "W", "W", "W", "W", "W", "W", "W", "W", "W", "W", "W", "W", "W", "W", "C", "C", "C", "C", "C", "C", "C", "C", "C", "C", "C", "C", "W", "W", "W", "W", "W", "W", "W", "W", "W", "W", "W", "W", "W", "W", "W", "W", "W", "W", "Al", "Al", "Al", "Al", "Al", "Al", "Al", "Al", "Al", "Al", "Al", "Co", "Co", "Co", "Co", "Co", "Co", "Co", "Co", "Co", "Co", "Co", "Al", "Al", "Al", "Al", "Al", "Al", "Al", "Al", "Al", "Al", "Al", "Co", "Co", "Co", "Co", "Co", "Co", "Co", "Co", "Co", "Co", "Co", "Al", "Al", "Al", "Al", "Al", "Al", "Al", "Al", "Al", "Al", "Al", "Co", "Co", "Co", "Co", "Co", "Co", "Co", "Co", "Co", "Co", "Co", "Al", "Al", "Al", "Al", "Al", "Al", "Al", "Al", "Al", "Al", "Al", "Co", "Co", "Co", "Co", "Co", "Co", "Co", "Co", "Co", "Co", "Co"], "positions_angstrom": [[-12.321, -3.177, 5.8], [-4.642, 2.018, 5.8], [-4.642, -3.177, 5.8], [-8.481, -4.616, 5.801], [-8.481, -9.812, 5.801], [-8.481, 0.579, 5.801], [-14.22, -3.981, 5.5], [-6.541, 1.214, 5.5], [-6.541, -3.981, 5.5], [-10.38, -3.813, 5.501], [-2.702, 1.382, 5.501], [-10.38, 1.382, 5.501], [-11.707, -1.305, 6.342], [-11.707, -6.5, 6.342], [-4.028, -1.305, 6.342], [-7.867, -1.293, 6.342], [-7.867, -6.488, 6.342], [-7.867, 3.902, 6.342], [-5.946, -5.66, 6.638], [-13.625, -5.66, 6.638], [-5.946, -0.465, 6.638], [-9.785, -2.133, 6.638], [-9.785, -7.328, 6.638], [-2.106, -2.133, 6.638], [-10.972, -4.827, 7.41], [-3.294, 0.368, 7.41], [-10.972, 0.368, 7.41], [-7.132, -8.162, 7.411], [-7.132, 2.228, 7.411], [-7.132, -2.967, 7.411], [-12.086, -2.178, 8.35], [-12.086, -7.373, 8.35], [-4.407, -2.178, 8.35], [-8.247, -0.42, 8.35], [-8.247, -5.616, 8.35], [-0.568, -0.42, 8.35], [-13.316, -4.79, 9.237], [-5.637, 0.405, 9.237], [-5.637, -4.79, 9.237], [-9.476, -3.002, 9.237], [-9.476, -8.198, 9.237], [-9.476, 2.193, 9.237], [-11.383, -3.923, 9.292], [-3.704, 1.272, 9.292], [-3.704, -3.923, 9.292], [-7.544, -9.065, 9.292], [-7.544, 1.325, 9.292], [-7.544, -3.87, 9.292], [-8.715, -1.299, 10.202], [-8.715, -6.494, 10.202], [-1.036, -1.299, 10.202], [-4.876, -6.494, 10.202], [-12.554, -6.494, 10.202], [-4.876, -1.299, 10.202], [-10.644, -0.422, 10.249], [-10.644, -5.617, 10.249], [-2.965, -0.422, 10.249], [-6.804, -7.371, 10.249], [-6.804, 3.019, 10.249], [-6.804, -2.176, 10.249], [-7.994, -4.76, 11.16], [-7.975, -9.963, 11.157], [-7.963, 0.425, 11.127], [-11.835, -3.022, 11.143], [-4.16, 2.141, 11.125], [-4.139, -3.018, 11.146], [-9.226, -2.102, 12.12], [-9.196, -7.31, 12.11], [-9.211, 3.071, 12.065], [-5.41, -5.69, 12.13], [-13.074, -5.663, 12.077], [-5.4, -0.516, 12.155], [-10.4, -4.721, 12.968], [-2.7, 0.395, 12.965], [-10.394, 0.421, 12.904], [-6.565, -8.22, 12.973], [-6.5, 2.121, 12.944], [-6.548, -3.064, 12.987], [-8.498, -3.855, 13.024], [-8.48, -9.085, 12.996], [-8.474, 1.31, 12.926], [-12.336, -3.884, 12.991], [-4.624, 1.219, 13.031], [-4.638, -3.92, 12.99], [-11.849, -1.305, 15.818], [-11.974, -6.525, 15.465], [-4.068, -1.59, 15.842], [-8.1, -1.184, 15.895], [-8.193, -6.514, 15.847], [-7.992, 3.87, 15.907], [-7.743, -0.468, 13.817], [-7.752, -5.644, 13.885], [-7.645, 4.724, 13.837], [-11.522, -2.086, 13.829], [-11.503, -7.302, 13.665], [-3.724, -2.17, 13.839], [-12.805, -4.715, 14.815], [-4.904, 0.455, 15.008], [-4.967, -4.676, 14.9], [-8.907, -2.985, 14.887], [-8.936, -8.206, 14.848], [-8.835, 2.222, 14.733], [-6.132, -7.179, 15.424], [-6.1, 3.01, 15.44], [-6.152, -1.89, 15.304], [-10.0, -0.369, 15.371], [-10.131, -5.658, 15.403], [-2.225, -0.44, 15.408], [-7.196, -6.903, 17.703], [-2.973, 1.562, 17.247], [-1.564, -0.882, 17.74], [-5.09, -2.707, 17.555], [-8.535, -4.494, 17.351], [-12.035, -6.421, 17.458], [-6.499, -0.231, 17.434], [-10.033, -2.173, 17.469], [-13.44, -4.014, 17.436], [-7.914, 2.068, 17.453], [-3.707, -4.96, 17.555], [-6.12, -4.777, 17.402], [-9.512, -6.728, 17.474], [-8.222, -9.079, 17.428], [-4.027, -0.544, 17.448], [-7.549, -2.355, 17.417], [-10.972, -4.28, 17.423], [-5.423, 1.777, 17.44], [-8.905, -0.069, 17.514], [-12.448, -1.892, 17.587], [-6.825, 4.235, 17.515], [-2.885, -2.968, 16.445], [-5.442, -5.93, 19.532], [-8.916, -7.877, 19.505], [0.171, 0.193, 19.52], [-3.337, -1.733, 19.5], [-6.841, -3.595, 19.476], [-10.307, -5.481, 19.467], [-4.734, 0.652, 19.501], [-8.223, -1.23, 19.516], [-11.692, -3.124, 19.505], [-6.101, 3.01, 19.49], [-9.628, 1.174, 19.471], [-7.895, -5.698, 19.526], [-3.655, 2.76, 19.442], [-2.311, 0.414, 19.514], [-5.784, -1.466, 19.484], [-9.263, -3.348, 19.478], [-12.746, -5.246, 19.477], [-7.185, 0.893, 19.496], [-10.661, -0.97, 19.512], [-6.452, -8.095, 19.55], [-8.514, 3.244, 19.587], [-4.407, -3.826, 19.556], [-7.173, -6.9, 21.517], [-2.984, 1.601, 21.517], [-1.588, -0.76, 21.517], [-5.078, -2.649, 21.517], [-8.569, -4.538, 21.517], [-12.059, -6.428, 21.517], [-6.474, -0.288, 21.517], [-9.965, -2.177, 21.517], [-13.455, -4.066, 21.517], [-7.871, 2.074, 21.517], [-3.682, -5.011, 21.517], [-6.126, -4.774, 21.517], [-9.616, -6.664, 21.517], [-8.22, -9.025, 21.517], [-4.031, -0.524, 21.517], [-7.522, -2.413, 21.517], [-11.012, -4.302, 21.517], [-5.427, 1.838, 21.517], [-8.918, -0.052, 21.517], [-12.408, -1.941, 21.517], [-6.824, 4.199, 21.517], [-2.635, -2.885, 21.517], [-5.427, -5.955, 23.51], [-8.918, -7.844, 23.51], [0.157, 0.184, 23.51], [-3.333, -1.705, 23.51], [-6.824, -3.594, 23.51], [-10.314, -5.483, 23.51], [-4.729, 0.657, 23.51], [-8.22, -1.232, 23.51], [-11.71, -3.122, 23.51], [-6.126, 3.018, 23.51], [-9.616, 1.129, 23.51], [-7.871, -5.719, 23.51], [-3.682, 2.782, 23.51], [-2.286, 0.421, 23.51], [-5.776, -1.468, 23.51], [-9.267, -3.358, 23.51], [-12.757, -5.247, 23.51], [-7.173, 0.893, 23.51], [-10.663, -0.996, 23.51], [-6.474, -8.081, 23.51], [-8.569, 3.254, 23.51], [-4.38, -3.83, 23.51]]}, "notes_on_the_results": {"warnings": ["The first layer has been pulled out of shape. For 1 of its 11 Co, the nearest atom of the film's other layers is 3.33 Å away, against 2.42 Å as it was laid. Parting the film just behind that layer wasn't calculated."]}, "run_times": ["search of a film's placings with PET-MAD (196 atoms): 198 s on 16 vCPUs (AMD EPYC).", "r²SCAN+rVV10 relaxation of a slab, 5 runs (88 to 196 atoms): 78 to 1,207 s each on 16 vCPUs (AMD EPYC, Intel Xeon)."]}